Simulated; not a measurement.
{"formula": "Y3TeI7", "space_group": "P3m1", "property": "Bader charges", "method": {"name": "r²SCAN+rVV10, with Bader's analysis of the density", "program": "our DFT code", "known_error": "In our tests on over 100 crystals, our DFT code's and VASP's mean charges of an element differed by 0.01 e in the median, and by about 0.3 e at most, in perchlorates, where our DFT code's match a calculation with all the electrons."}, "notes": ["A Bader charge is not an oxidation state: in a salt it's usually smaller, and in an alloy it also counts how the atoms share the space.", "Our own script averages the atoms' charges, and gives any maximum of the density on a bond between two like atoms of a non-metal or metalloid to those atoms.", "The values leave out spin–orbit coupling.", "The remaining notes are on the crystal's structure and ground state.", "The gap of a halide in r²SCAN+rVV10 is typically 25 to 35% too narrow, by our tests.", "With spin–orbit coupling a gap in r²SCAN+rVV10 is usually too narrow, so it needn't be nearer the real one than the gap without."], "structure": {"cell": {"a": 8.638, "c": 6.915}, "sites": [["Y", "3d", 0.1609, 0.8391, 0], ["Te", "1a", 0, 0, 0.2528], ["I", "1b", "1/3", "2/3", 0.7359], ["I", "3d", 0.4988, 0.5012, 0.2417], ["I", "3d", 0.8335, 0.1665, 0.7407]], "relaxed_in": "r²SCAN+rVV10", "starting_structure": "a calculated one from the Alexandria database"}, "values": {"mean_charges_e": {"Y": 1.94, "Te": -1.12, "I": -0.67}, "mean_basin_volumes_Å3": {"Y": 16.0, "Te": 48.8, "I": 49.7}}, "ground_state": {"method": "r²SCAN+rVV10", "program": "our DFT code", "energy_above_hull_meV_per_atom": 18, "magnetic_order": "none"}, "run_times": {"this_property": ["Our DFT code, r²SCAN+rVV10 single point with Bader charges (11 atoms, 150 k-points): 46 s on 4 vCPUs (Intel Xeon)."]}}